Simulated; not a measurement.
{"formula": "La8IrPt2C", "space_group": "P2/m", "property": "orbital make-up of the electronic states", "method": {"name": "r²SCAN, with Löwdin's projections of the states", "program": "our DFT code", "known_error": "In our tests on 61 crystals, our DFT code and VASP agreed within 0.05 eV on a centre and 1 point on a share nine times in ten, but another choice of orbitals often changes a share by 10 to 60% of itself, and typically moves a centre by 0.1 eV, or by 0.3 for an early metal's d and 0.7 for a metal's p."}, "notes": ["Our DFT code projects the states on free atoms' orbitals, made orthogonal by Löwdin's method, and our own script averages over energy, so counts and shares are approximate.", "A shell's centre is the mean energy of the middle 80% of its filled states, over all its element's atoms, and its marks are the means around their 10% and 90% points. Its count includes its share of the bonds, so a formally empty shell has one too.", "Energies are from the Fermi level, and states are counted down to −12 eV, or −17 for La 5d and C 2p. A shell may have gaps between its marks, so its centre is a mean and needn't be a level. Weight in a distant band can pull a mark far out, and the centre too.", "Densities of states are of both spins, and are converged to about 5%, except beside narrow peaks and in dips. Those at the Fermi level are averaged over about 0.1 eV, so beside a steep edge they take in its tail.", "The rest of the states lies in shells that aren't named, such as most elements' outer s, or in no orbital, as between the atoms. Most metals' empty p shells aren't projected on, so their neighbours' counts and shares take in part of that weight.", "The d shell of La is wide enough to take in part of the neighbours' states, so its weight in the filled states and at the Fermi level can be too high.", "The f shell of La is empty in the free atom, so its count is mixed in from other states, and its weight in the filled states and at the Fermi level depends much on the projection.", "These states are calculated without spin–orbit coupling, which would split Ir 5d and Pt 5d."], "structure": {"cell": {"a": 6.764, "b": 8.347, "c": 6.907, "beta": 91.3}, "sites": [["La", "2m", 0.2774, 0, 0.3242], ["La", "2n", 0.2648, 0.5, 0.2982], ["La", "4o", 0.2067, 0.2695, 0.8343], ["Ir", "1a", 0, 0, 0], ["Pt", "2l", 0.5, 0.2574, 0.5], ["C", "1b", 0, 0.5, 0]], "relaxed_in": "r²SCAN", "starting_structure": "a calculated one from the Alexandria database"}, "values": {"filled_shells": {"La 5d": {"electrons_per_atom": 2.0, "centre_eV": -1.93, "lower_mark_eV": null, "upper_mark_eV": -0.2}, "La 4f": {"electrons_per_atom": 0.2, "centre_eV": -2.14, "lower_mark_eV": -4.1, "upper_mark_eV": -0.2}, "Ir 5d": {"electrons_per_atom": 7.9, "centre_eV": -2.99, "lower_mark_eV": -3.5, "upper_mark_eV": -2.6}, "Pt 5d": {"electrons_per_atom": 8.8, "centre_eV": -3.93, "lower_mark_eV": -4.3, "upper_mark_eV": -3.5}, "C 2p": {"electrons_per_atom": 3.1, "centre_eV": -1.86, "lower_mark_eV": -2.6, "upper_mark_eV": -0.8}}, "states_at_the_fermi_level_per_eV_per_atom": 0.96, "mean_states_per_eV_per_atom_in_ranges_from_the_fermi_level": {"−1.5 to 0 eV": 0.65, "−0.3 to 0 eV": 0.89, "0 to 0.3 eV": 1.12, "0 to 1.5 eV": 1.43}, "shares_at_the_fermi_level_percent": {"La 5d": 73, "La 4f": 7, "Pt 5d": 2, "Ir 5d": 2, "C 2p": 2, "the rest": 16}, "states_at_the_fermi_level_per_eV_per_atom_of_its_element": {"La 5d": 1.04, "La 4f": 0.096, "Ir 5d": 0.19, "Pt 5d": 0.1, "C 2p": 0.18}}, "ground_state": {"method": "r²SCAN", "program": "our DFT code", "energy_above_hull_meV_per_atom": 84, "magnetic_order": "none"}, "notes_on_the_results": {"notes": ["Part of La 5d lies far down, among the s bands, which pull its lower mark down to −4.2 eV, so that isn't given as a value.", "Within 1.5 eV of the Fermi level the density of states, per eV and atom and averaged over about 0.1 eV, is highest (1.80) at +1.30 eV. Within 1.5 eV of the Fermi level it is lowest (0.23) at −1.30 eV."]}, "run_times": {"this_property": ["Our DFT code, r²SCAN single point with density of states (12 atoms, 150 k-points, 800-point k-mesh for the density of states): 2.4 min on 16 vCPUs (Intel Xeon)."]}}